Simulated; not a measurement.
{"formula": "Mn2NiPtN", "space_group": "P4/mmm", "property": "magnetocrystalline anisotropy and orbital moments", "method": {"name": "r²SCAN with spin–orbit coupling, in the projected form, by second variation, summed by tetrahedra, without the spins' canting", "program": "dft", "known_error": "On 20 ferromagnetic metals in our tests, given their measured structures and orders, it had the measured easy direction for 16 and the anisotropy constant within a factor of two for 10, but another order can reverse its sign. r²SCAN has no unique form for spins that can tilt. On 60 random magnets with small cells, in the DFT code but with smearing, older PAW data and coarser k-meshes, the spin–orbit part in its multicollinear form, which we trust less, differed from the projected form's by a median of 21%, and had the other sign for 6."}, "notes": ["With so heavy an element, second variation can be a third off a self-consistent result.", "The anisotropy is for 0 K, and includes the dipolar energy. We haven't tested the orbital moments against measurements.", "The remaining notes are on the crystal's structure and ground state.", "r²SCAN can give a metal moments that are too large, or that the real one lacks, and can choose the wrong order.", "r²SCAN's large moments on Mn made several metals' volumes over 5% too large in our tests."], "values": {"anisotropy_constant_MJ_per_m3": 2.47, "anisotropy_energy_meV_per_magnetic_atom": 0.46, "easy_axis": "c", "direction_is_clear_of_the_k_point_error": true, "orbital_moments_μB": {"spins along c": {"Mn": 0.013}, "spins along a": {"Mn": 0.017}}}, "structure": {"cell": {"a": 3.952, "c": 3.787}, "sites": [["Mn", "2e", 0, 0.5, 0.5], ["Ni", "1a", 0, 0, 0], ["Pt", "1c", 0.5, 0.5, 0], ["N", "1b", 0, 0, 0.5]], "relaxed_in": "r²SCAN", "starting_structure": "a calculated one from the Alexandria database"}, "ground_state": {"method": "r²SCAN", "program": "dft", "energy_above_hull_meV_per_atom": 0, "magnetic_order": "antiferromagnetic"}, "notes_on_the_results": {"notes": ["In the calculated order, spins are opposed in all of the Mn–Mn pairs at 2.79 Å and in all at 3.79 Å. The real crystal's pattern can be another.", "Spin–orbit coupling is added to the collinear state by second variation. In r²SCAN the spin moments within atomic spheres are Mn ±3.24 μB.", "The easy axis is c. Spins at right angles to it, along a, cost 0.46 meV per magnetic atom more, so K = 2.47 MJ/m³, to within about 0.10 from the k-points and how they are summed.", "In meV per magnetic atom, the energy along a less that along c is made of +0.381 from spin–orbit coupling in second variation with smearing, +0.025 from removing the smearing and +0.049 from the dipolar fields between the atoms (without a sample's shape). Half the change in each element's spin–orbit energy is Mn −0.101, Ni −0.138, Pt +0.620, N +0.001. That splits what two elements cause together equally between them, and would add up to the first part if second order were exact.", "Orbital moments are means over a site's atoms, projected on orthogonalised (Löwdin) atomic orbitals, in second variation, and positive where parallel to the atom's spin.", "The dipolar part is summed over the spin density of the run without spin–orbit coupling. It leaves out each atom's field on itself, taking an atom to be all the points that lie nearest to it. With touching spheres as the atoms, it would be +0.06 meV per magnetic atom, in place of +0.05.", "In its projected form, r²SCAN sees the spin density only along the direction that is being tested, so a tilt of the spins away from that direction has no exchange field. Symmetry lets the spins cant when they lie along some of these directions. The projected form leaves out the energy of that canting, which can exceed the whole anisotropy, and reverse its sign.", "The finest k-mesh has 11,664 points. The directions' energies are summed on it by tetrahedra, which have no smearing but converge more slowly with the k-mesh. The density, the spin and orbital moments and the elements' shares have a Gaussian smearing of 0.1 eV. The PAW data and the cutoff, of 627 eV, are the defaults of the DFT code."]}, "run_times": {"this_property": ["r²SCAN single point (10 atoms, 432 k-points, spin-polarised): 39 s on 4 vCPUs (Intel Xeon).", "NumPy and SciPy, dipolar sum over the spin density: 6 s on 4 vCPUs (Intel Xeon).", "r²SCAN single point with force-theorem magnetic anisotropy, continued from the converged state, 2 runs (10 atoms, 432 k-points, spin-polarised): 4.6 min (3,456-point k-mesh for the non-self-consistent bands) and 10 min (11,664-point k-mesh for the non-self-consistent bands) on 4 vCPUs (Intel Xeon).", "Together these used 62 vCPU-minutes."]}}